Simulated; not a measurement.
{"formula": "Cs2CuNbSe4", "space_group": "Fddd", "property": "an insulator's quasiparticle gap, as photoemission measures it", "method": {"name": "a repeat of G₀W₀, starting from the crystal as relaxed in r²SCAN+rVV10", "program": "VASP 6.6.1", "settings": {"start": "r²SCAN"}, "as_run": ["G₀W₀ was repeated only on a coarser k-mesh and with the smaller bases, with no estimate of the repeat's own error. The corrections for finer meshes and for the largest basis are our DFT code's in both results, and are unchecked."], "by_quantity": ["band gap, least direct gap: G₀W₀ from r²SCAN"], "the_first_calculation_in_general": "One step of many-body perturbation theory corrects a starting functional's band edges for screened exchange and correlation. Excitons, phonons and spin–orbit coupling, which usually lower absorption edges, are left out. Started from r²SCAN it averaged 0.1 eV above 24 simple solids' measured gaps, and started from HSE06 0.3, scattering by 0.2. From r²SCAN, shallow filled d levels left gaps too narrow, by 1.4 eV in CuCl and 0.5 in ZnO, probably partly because our basis is incomplete. Our DFT code calculates the quasiparticle levels. Our own scripts extrapolate them in plane waves and k-points, interpolate the corrections onto the crystal's denser bands, and for heavy atoms may estimate spin–orbit coupling from its effect in r²SCAN."}, "caution": "Some of these results are doubtful; see the notes after them.", "structure": {"origin_choice": 2, "cell": {"a": 5.773, "b": 14.454, "c": 25.259}, "sites": [["Cs", "16g", 0.125, 0.125, 0.4461], ["Cu", "8a", 0.125, 0.125, 0.125], ["Nb", "8b", 0.125, 0.125, 0.625], ["Se", "32h", 0.1219, 0.2796, 0.9295]], "relaxed_in": "r²SCAN+rVV10", "starting_structure": "a measured one from the Crystallography Open Database"}, "values": {"band_gap_by_G₀W₀_from_r²SCAN_in_eV": 2.85, "least_direct_gap_by_G₀W₀_from_r²SCAN_in_eV": 3.17, "excess_of_the_least_direct_gap_over_the_band_gap_by_G₀W₀_from_r²SCAN_in_eV": 0.32}, "notes_on_the_results": {"notes": ["VASP repeated G₀W₀ from r²SCAN on the ground state's structure, with its own PAW files, on 3 k-points. A band edge lies off that mesh, so the two codes are taken to differ there as they do on it. VASP also repeated the runs that extrapolate the basis, up to a cutoff of 165 eV in the screening, on a coarse mesh. The corrections for finer meshes and higher cutoffs are our DFT code's.", "Band gap by G₀W₀: 2.85 eV with VASP's runs in place of those of our DFT code, against 2.81 from our DFT code alone. The least direct gap is 3.17 eV, against 3.12.", "G₀W₀ was repeated only on a coarser k-mesh and with the smaller bases, with no estimate of the repeat's own error. The corrections for finer meshes and for the largest basis are our DFT code's in both results, and are unchecked."]}, "run_times": {"this_calculation": ["VASP, G₀W₀@r²SCAN quasiparticle energies with their ground state, 2 runs (16 atoms, 3 k-points): 33 min (1,440 bands, 105 eV screening cutoff) and 43 min (1,344 bands, 100 eV screening cutoff) on 16 vCPUs (AMD EPYC).", "VASP, G₀W₀@r²SCAN quasiparticle energies with their ground state (16 atoms, 3 k-points, 2,700 bands, 165 eV screening cutoff): 69 min on 60 vCPUs (AMD EPYC).", "Together these used 89 vCPU-hours."]}}